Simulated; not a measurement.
{"formula": "Rb2PbIn2O6", "space_group": "C2/m", "property": "spin–orbit splittings at the band edges", "method": {"name": "r²SCAN with spin–orbit coupling", "program": "dft", "known_error": "In our tests on 11 semiconductors with no atom heavier than tellurium, r²SCAN's split-off energies were typically 5% under the measured ones (in Carrier and Wei, arXiv:cond-mat/0403409), while its gaps are usually too narrow, and its spin splittings have had only one test against measurement (Sakano et al., arXiv:1205.3005)."}, "notes": ["The bands, and so the gap, were made self-consistent with spin–orbit coupling, with no atom moved.", "The crystal has an inversion, which with time reversal keeps every level twofold, so no band's spins are split.", "Coordinates of k are in the reciprocal axes of the conventional cell.", "The remaining notes are on the crystal's structure and ground state.", "The gap of an oxide of Zn, Cd, In or tetravalent Sn in r²SCAN is often half the real one."], "values": {"r²SCAN_gap_without_the_coupling_eV": 2.18, "r²SCAN_gap_with_the_coupling_eV": 2.2, "valence_top_at": "zone-boundary point k = (0, 1, 0)", "conduction_bottom_at": "Γ", "valence_spin_splitting_meV": 0, "valence_spin_splitting_coefficient_α_eV_Å": 0, "conduction_spin_splitting_meV": 0, "conduction_spin_splitting_coefficient_α_eV_Å": 0}, "structure": {"cell": {"a": 5.737, "b": 9.922, "c": 6.868, "beta": 106.54}, "sites": [["Rb", "4g", 0, 0.1682, 0], ["Pb", "2c", 0, 0, 0.5], ["In", "4h", 0, 0.3345, 0.5], ["O", "4i", 0.2734, 0, 0.3314], ["O", "8j", 0.2226, 0.168, 0.6691]], "relaxed_in": "r²SCAN", "starting_structure": "a guess, made by putting other elements into another crystal's structure, and relaxing or resizing it with learned potentials"}, "ground_state": {"method": "r²SCAN", "program": "dft", "energy_above_hull_meV_per_atom": 0, "magnetic_order": "none"}, "notes_on_the_results": {"notes": ["Without the coupling, neither edge is a threefold level that lies clear of the other bands, so no split-off energy is given."]}, "run_times": {"this_property": ["r²SCAN+SOC single point with band energies (11 atoms, 48 k-points, with a search for the band edges over many further k-points): 9 s on 16 vCPUs (AMD EPYC)."]}}